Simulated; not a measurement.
{"material": "MoP on 3C-SiC(110)", "family": "contacts to silicon carbide", "design": {"semiconductor": "3C-SiC", "face": "(110)", "contact": "MoP"}, "name": "MoP on 3C-SiC(110)", "semiconductor": "3C-SiC", "semiconductor_face": "(110)", "contact": "MoP", "contact_structure": "relaxed from COD 1539074", "contact_space_group": "P-6m2", "spin": "none, so any magnetic order is left out", "terminating_element": null, "segregated_element": null, "method": "Periodic cells of alternating semiconductor and contact, each with two interfaces and its own orientation of the contact, which takes the strain. The learned potential PET-MAD chose each cell's endings and arrangement. Our DFT code then relaxed all but the semiconductor's middle in r²SCAN (PAW, 480 eV). A barrier joins r²SCAN's Fermi level to the bulk's HSE06 band edges through the electrostatic potential in that middle, with spin–orbit coupling in the valence edge. It and the interface energy are means of the cell's two interfaces. The interface energy is against the bulk semiconductor and the strained contact, whose strain energy is the learned potential's, at the chemical potentials given, which are in the middle of any range that is left free, and against the pure element for any added atoms. That with no reservoir has each cell at the potentials that favour it least, of those that the two crystals allow. A relaxation has settled once its forces are under 0.12 eV/Å and the next step promises under 0.03 eV, or once they are under 0.35 eV/Å and two steps have gained under 0.03 eV.", "check_against_measurements": {"summary": "This method failed its comparison with measurements on such contacts. Against 8 published barriers of cleanly laid or reacted contacts on bare 6H-SiC, it was 0.39 eV off (root mean square), and 0.18 eV too high on average. Seven more, on oxygen-covered 3C-SiC, were 0.71 eV too low. Over all 15, the difference between two contacts was 0.51 eV off, which is worse than the 0.41 eV of predicting none, and had the right sign in only 12 of 23 pairs that differ by 0.2 eV or more. Most compounds, and interface energies, are unchecked. The calculated gaps are 0.11 to 0.14 eV under the measured ones in Hara's thesis (Kyoto University). So these values are this method's, and aren't known to be a real contact's.", "properties": {}}, "notes": ["every interface is clean and at 0 K; the search lets the outer 3 to 4 Å of each crystal mix, which for a reactive metal can take up most or all of the contact, as that may be only 11 Å thick", "the search is short and can miss the lowest arrangement, and the barriers have no image lowering or band bending", "the k-mesh is shifted to leave out the zone's centre, so states at a band's very edge aren't sampled; a negative barrier means that the Fermi level lies in the band, and its size is rough", "VASP supplied the band edges' small steps from the k-mesh to the true extrema, and the spin–orbit shift"], "caution": "Some of these results are doubtful; see the notes after them.", "electron_barrier_eV": 0.5, "hole_barrier_eV": 1.72, "hse06_band_gap_eV": 2.22, "interface_energy_J_per_m2": 2.69, "interface_energy_with_no_reservoir_J_per_m2": 2.9, "values_are": "means over the cells", "cells_without_a_result": 0, "barrier_standard_error_eV": 0.14, "barrier_standard_error_is": "from the 0.27 eV by which such a contact's cells usually scatter", "chemical_potentials_against_the_elements_eV": {"Si": -0.36, "C": -0.36, "Mo": -0.71, "P": -0.71}, "cells": [{"contact_face": "(10-11)", "contact_strains_percent": [2.7, -4.8], "area_angstrom2": 53.6, "formula": "C60Mo26P28Si60", "electron_barrier_eV": 0.4, "hole_barrier_eV": 1.82, "interface_energy_J_per_m2": 2.57, "rough_electron_barriers_at_the_semiconductors_upper_and_lower_faces_from_the_field_in_its_middle_eV": [0.67, 0.14], "k_mesh": [4, 4, 1], "largest_force_eV_per_angstrom": 0.081, "relaxation_settled": true, "thickest_mixed_layer_angstrom": 0.0, "contact_atoms": 54, "contact_atoms_over_3.6_angstrom_from_the_semiconductors": 40, "structure_from_the_learned_potential": {"lattice_angstrom": [[6.157, 0.0, 0.0], [0.0, 8.707, 0.0], [0.762, -0.734, 38.02]], "species": ["P", "P", "P", "P", "Mo", "Mo", "Mo", "Mo", "P", "P", "Mo", "Mo", "P", "P", "C", "C", "Si", "Si", "Si", "Si", "C", "C", "Si", "Si", "C", "C", "C", "C", "Si", "Si", "C", "C", "C", "C", "Si", "Si", "Si", "Si", "Si", "C", "Si", "C", "Si", "C", "Si", "C", "Si", "C", "Si", "C", "Si", "C", "Si", "C", "Si", "C", "Si", "C", "Si", "C", "Si", "C", "Si", "C", "Si", "C", "Si", "C", "Si", "C", "Si", "C", "Si", "C", "Si", "C", "Si", "C", "Si", "C", "Si", "C", "Si", "C", "Si", "C", "Si", "C", "Si", "C", "Si", "C", "Si", "C", "Si", "C", "Si", "C", "Si", "C", "Si", "C", "Si", "Si", "Si", "Si", "C", "C", "C", "C", "Si", "Si", "Si", "Si", "C", "C", "C", "C", "C", "C", "C", "C", "Si", "Si", "Si", "Si", "Si", "Si", "Si", "Si", "C", "C", "C", "C", "P", "P", "P", "P", "Mo", "Mo", "Mo", "Mo", "P", "P", "P", "P", "Mo", "Mo", "Mo", "Mo", "P", "P", "P", "P", "Mo", "Mo", "Mo", "Mo", "P", "P", "P", "P", "Mo", "Mo", "Mo", "Mo", "P", "P", "P", "P", "Mo", "Mo", "Mo", "Mo"], "cartesian_positions_angstrom": [[1.54, 4.749, -14.111], [4.619, 4.749, -14.111], [3.081, 0.425, -13.895], [6.159, 0.425, -13.895], [1.543, 7.252, -13.762], [4.622, 7.252, -13.762], [0.002, 2.841, -13.549], [3.08, 2.841, -13.549], [0.004, 6.913, -11.902], [3.082, 6.913, -11.902], [1.541, 4.836, -11.773], [4.62, 4.836, -11.773], [1.539, 2.396, -11.699], [4.618, 2.396, -11.699], [1.54, 1.063, -10.257], [4.619, 1.063, -10.258], [3.08, 8.626, -10.18], [0.001, 8.625, -10.181], [-0.0, 4.429, -9.804], [3.078, 4.43, -9.804], [1.538, 5.429, -9.751], [4.617, 5.429, -9.751], [1.54, 2.098, -8.531], [4.618, 2.098, -8.531], [3.078, 7.699, -8.512], [0.0, 7.698, -8.512], [3.08, 3.152, -8.476], [0.001, 3.152, -8.475], [4.618, 6.603, -8.418], [1.54, 6.603, -8.418], [4.618, 1.08, -6.951], [1.538, 1.08, -6.951], [4.618, 5.448, -6.911], [1.54, 5.449, -6.91], [0.0, 4.338, -6.922], [-0.0, 0.018, -6.93], [3.079, 4.338, -6.922], [3.078, 0.019, -6.93], [4.618, 6.53, -5.375], [3.078, 3.259, -5.391], [4.618, 2.175, -5.393], [3.079, 7.622, -5.4], [1.539, 6.531, -5.375], [6.157, 3.259, -5.392], [1.539, 2.175, -5.393], [6.157, 7.622, -5.4], [0.0, 0.0, -3.848], [4.618, 5.442, -3.848], [0.0, 4.354, -3.848], [4.618, 1.088, -3.848], [3.079, 0.0, -3.848], [1.539, 5.442, -3.848], [3.079, 4.354, -3.848], [1.539, 1.088, -3.848], [1.539, 2.177, -2.309], [0.0, 7.619, -2.309], [1.539, 6.531, -2.309], [0.0, 3.265, -2.309], [4.618, 2.177, -2.309], [3.079, 7.619, -2.309], [4.618, 6.531, -2.309], [3.079, 3.265, -2.309], [3.079, 4.354, -0.77], [1.539, 1.088, -0.77], [3.079, 0.0, -0.77], [1.539, 5.442, -0.77], [6.157, 4.354, -0.77], [4.618, 1.088, -0.77], [6.157, 0.0, -0.77], [4.618, 5.442, -0.77], [4.618, 6.531, 0.77], [3.079, 3.265, 0.77], [4.618, 2.177, 0.77], [3.079, 7.619, 0.77], [1.539, 6.531, 0.77], [0.0, 3.265, 0.77], [1.539, 2.177, 0.77], [0.0, 7.619, 0.77], [0.0, 0.0, 2.309], [4.618, 5.442, 2.309], [0.0, 4.354, 2.309], [4.618, 1.088, 2.309], [3.079, 0.0, 2.309], [1.539, 5.442, 2.309], [3.079, 4.354, 2.309], [1.539, 1.088, 2.309], [1.539, 2.177, 3.848], [0.0, 7.619, 3.848], [1.539, 6.531, 3.848], [0.0, 3.265, 3.848], [4.618, 2.177, 3.848], [3.079, 7.619, 3.848], [4.618, 6.531, 3.848], [3.079, 3.265, 3.848], [3.079, 4.354, 5.389], [1.539, 1.089, 5.391], [3.078, -0.001, 5.39], [1.539, 5.442, 5.391], [0.0, 4.353, 5.389], [4.617, 1.089, 5.391], [-0.0, 0.0, 5.389], [4.618, 5.442, 5.391], [4.617, 2.175, 6.935], [1.538, 2.174, 6.936], [4.619, 6.528, 6.936], [1.54, 6.529, 6.936], [3.078, 3.264, 6.928], [3.079, 7.617, 6.929], [6.157, 7.618, 6.927], [0.0, 3.264, 6.928], [3.079, 4.355, 8.464], [3.078, 0.002, 8.464], [0.0, 4.356, 8.464], [-0.001, 0.001, 8.464], [4.615, 1.089, 8.479], [4.62, 5.443, 8.48], [1.536, 1.089, 8.48], [1.542, 5.443, 8.479], [3.066, 3.247, 9.997], [6.144, 3.247, 9.996], [3.09, 7.601, 9.998], [0.012, 7.601, 9.998], [4.61, 2.179, 10.044], [1.532, 2.18, 10.045], [4.625, 6.534, 10.046], [1.546, 6.533, 10.045], [3.07, 4.422, 11.452], [6.148, 4.422, 11.451], [3.085, 0.07, 11.453], [0.006, 0.07, 11.453], [4.65, 1.073, 11.534], [1.571, 1.072, 11.534], [1.506, 5.425, 11.535], [4.584, 5.425, 11.535], [3.639, 3.277, 13.37], [0.56, 3.277, 13.37], [2.498, 7.638, 13.37], [5.576, 7.638, 13.37], [0.951, 5.844, 13.787], [4.029, 5.844, 13.787], [5.188, 1.485, 13.791], [2.109, 1.485, 13.791], [5.441, 5.223, 15.529], [2.363, 5.223, 15.529], [3.771, 0.872, 15.539], [0.693, 0.872, 15.539], [3.808, 3.327, 15.847], [0.73, 3.327, 15.847], [2.327, 7.682, 15.847], [5.405, 7.683, 15.847], [3.846, 7.094, 17.627], [0.767, 7.094, 17.627], [5.367, 2.733, 17.637], [2.288, 2.733, 17.637], [5.377, 5.211, 17.971], [2.298, 5.211, 17.971], [0.76, 0.856, 17.992], [3.839, 0.856, 17.992], [3.836, 4.6, 19.737], [0.758, 4.6, 19.737], [5.379, 0.263, 19.779], [2.3, 0.263, 19.779], [5.38, 2.733, 20.094], [2.301, 2.733, 20.094], [0.76, 7.092, 20.079], [3.839, 7.092, 20.079], [3.841, 2.105, 21.907], [0.762, 2.105, 21.907], [5.377, 6.508, 21.849], [2.299, 6.508, 21.849], [5.381, 0.258, 22.223], [2.303, 0.258, 22.223], [0.762, 4.6, 22.169], [3.841, 4.6, 22.169]]}, "structure_relaxed_in_r2scan": {"lattice_angstrom": [[6.157, 0.0, 0.0], [0.0, 8.707, 0.0], [0.761, -0.682, 38.003]], "species": ["P", "P", "P", "P", "Mo", "Mo", "Mo", "Mo", "P", "P", "Mo", "Mo", "P", "P", "C", "C", "Si", "Si", "Si", "Si", "C", "C", "Si", "Si", "C", "C", "C", "C", "Si", "Si", "C", "C", "C", "C", "Si", "Si", "Si", "Si", "Si", "C", "Si", "C", "Si", "C", "Si", "C", "Si", "C", "Si", "C", "Si", "C", "Si", "C", "Si", "C", "Si", "C", "Si", "C", "Si", "C", "Si", "C", "Si", "C", "Si", "C", "Si", "C", "Si", "C", "Si", "C", "Si", "C", "Si", "C", "Si", "C", "Si", "C", "Si", "C", "Si", "C", "Si", "C", "Si", "C", "Si", "C", "Si", "C", "Si", "C", "Si", "C", "Si", "C", "Si", "C", "Si", "Si", "Si", "Si", "C", "C", "C", "C", "Si", "Si", "Si", "Si", "C", "C", "C", "C", "C", "C", "C", "C", "Si", "Si", "Si", "Si", "Si", "Si", "Si", "Si", "C", "C", "C", "C", "P", "P", "P", "P", "Mo", "Mo", "Mo", "Mo", "P", "P", "P", "P", "Mo", "Mo", "Mo", "Mo", "P", "P", "P", "P", "Mo", "Mo", "Mo", "Mo", "P", "P", "P", "P", "Mo", "Mo", "Mo", "Mo", "P", "P", "P", "P", "Mo", "Mo", "Mo", "Mo"], "cartesian_positions_angstrom": [[1.537, 4.747, -14.096], [4.616, 4.747, -14.096], [3.081, 0.407, -13.889], [6.159, 0.407, -13.889], [1.541, 7.246, -13.768], [4.619, 7.246, -13.768], [-0.002, 2.846, -13.517], [3.076, 2.846, -13.517], [0.001, 6.918, -11.89], [3.079, 6.918, -11.89], [1.538, 4.806, -11.758], [4.617, 4.806, -11.758], [1.538, 2.37, -11.675], [4.616, 2.37, -11.675], [1.538, 1.057, -10.252], [4.617, 1.057, -10.252], [3.078, 8.615, -10.18], [-0.001, 8.615, -10.18], [-0.001, 4.422, -9.797], [3.078, 4.422, -9.797], [1.538, 5.43, -9.751], [4.617, 5.43, -9.751], [1.538, 2.097, -8.531], [4.617, 2.098, -8.531], [3.078, 7.702, -8.497], [-0.0, 7.702, -8.497], [3.077, 3.155, -8.468], [-0.001, 3.155, -8.468], [4.618, 6.612, -8.425], [1.539, 6.612, -8.425], [4.617, 1.084, -6.943], [1.539, 1.084, -6.942], [4.618, 5.451, -6.918], [1.539, 5.451, -6.918], [-0.0, 4.341, -6.93], [-0.0, 0.02, -6.929], [3.079, 4.341, -6.93], [3.078, 0.019, -6.929], [4.618, 6.528, -5.378], [3.078, 3.266, -5.39], [4.618, 2.178, -5.396], [3.078, 7.62, -5.397], [1.539, 6.528, -5.378], [6.157, 3.266, -5.39], [1.539, 2.178, -5.396], [6.157, 7.62, -5.397], [0.0, 0.0, -3.848], [4.618, 5.442, -3.848], [0.0, 4.354, -3.848], [4.618, 1.088, -3.848], [3.079, 0.0, -3.848], [1.539, 5.442, -3.848], [3.079, 4.354, -3.848], [1.539, 1.088, -3.848], [1.539, 2.177, -2.309], [0.0, 7.619, -2.309], [1.539, 6.531, -2.309], [0.0, 3.265, -2.309], [4.618, 2.177, -2.309], [3.079, 7.619, -2.309], [4.618, 6.531, -2.309], [3.079, 3.265, -2.309], [3.079, 4.354, -0.77], [1.539, 1.088, -0.77], [3.079, 0.0, -0.77], [1.539, 5.442, -0.77], [6.157, 4.354, -0.77], [4.618, 1.088, -0.77], [6.157, 0.0, -0.77], [4.618, 5.442, -0.77], [4.618, 6.531, 0.77], [3.079, 3.265, 0.77], [4.618, 2.177, 0.77], [3.079, 7.619, 0.77], [1.539, 6.531, 0.77], [0.0, 3.265, 0.77], [1.539, 2.177, 0.77], [0.0, 7.619, 0.77], [0.0, 0.0, 2.309], [4.618, 5.442, 2.309], [0.0, 4.354, 2.309], [4.618, 1.088, 2.309], [3.079, 0.0, 2.309], [1.539, 5.442, 2.309], [3.079, 4.354, 2.309], [1.539, 1.088, 2.309], [1.539, 2.177, 3.848], [0.0, 7.619, 3.848], [1.539, 6.531, 3.848], [0.0, 3.265, 3.848], [4.618, 2.177, 3.848], [3.079, 7.619, 3.848], [4.618, 6.531, 3.848], [3.079, 3.265, 3.848], [3.078, 4.355, 5.39], [1.54, 1.09, 5.388], [3.079, 0.001, 5.39], [1.539, 5.444, 5.389], [-0.0, 4.355, 5.39], [4.618, 1.091, 5.389], [0.0, 0.001, 5.39], [4.617, 5.444, 5.389], [4.618, 2.177, 6.935], [1.54, 2.177, 6.935], [4.617, 6.531, 6.935], [1.539, 6.531, 6.935], [3.079, 3.267, 6.929], [3.078, 7.621, 6.929], [6.156, 7.621, 6.929], [0.001, 3.267, 6.928], [3.078, 4.361, 8.466], [3.08, 0.006, 8.466], [-0.001, 4.361, 8.465], [0.001, 0.006, 8.466], [4.617, 1.092, 8.476], [4.619, 5.446, 8.476], [1.538, 1.092, 8.475], [1.54, 5.446, 8.476], [3.069, 3.254, 9.996], [6.148, 3.254, 9.996], [3.088, 7.608, 9.999], [0.009, 7.608, 9.999], [4.613, 2.187, 10.033], [1.535, 2.187, 10.033], [4.622, 6.54, 10.036], [1.544, 6.54, 10.036], [3.074, 4.432, 11.448], [6.152, 4.432, 11.448], [3.084, 0.084, 11.447], [0.006, 0.084, 11.447], [4.64, 1.069, 11.514], [1.562, 1.069, 11.514], [1.517, 5.419, 11.518], [4.596, 5.418, 11.518], [3.649, 3.265, 13.371], [0.571, 3.265, 13.371], [2.495, 7.63, 13.369], [5.574, 7.63, 13.369], [0.948, 5.839, 13.766], [4.027, 5.839, 13.766], [5.198, 1.475, 13.772], [2.119, 1.475, 13.772], [5.444, 5.209, 15.504], [2.366, 5.209, 15.504], [3.778, 0.857, 15.52], [0.7, 0.857, 15.52], [3.819, 3.297, 15.839], [0.74, 3.297, 15.839], [2.322, 7.655, 15.834], [5.4, 7.655, 15.834], [3.851, 7.098, 17.623], [0.772, 7.098, 17.623], [5.368, 2.732, 17.636], [2.289, 2.732, 17.636], [5.381, 5.201, 17.956], [2.302, 5.201, 17.956], [0.759, 0.853, 17.986], [3.838, 0.853, 17.986], [3.84, 4.602, 19.72], [0.761, 4.602, 19.72], [5.378, 0.264, 19.783], [2.299, 0.264, 19.783], [5.378, 2.728, 20.083], [2.3, 2.728, 20.083], [0.759, 7.089, 20.072], [3.838, 7.089, 20.072], [3.84, 2.114, 21.929], [0.762, 2.114, 21.929], [5.375, 6.49, 21.85], [2.296, 6.49, 21.85], [5.382, 0.268, 22.211], [2.303, 0.268, 22.211], [0.756, 4.603, 22.144], [3.835, 4.603, 22.144]]}}, {"contact_face": "(10-11)", "contact_strains_percent": [2.3, -4.5], "area_angstrom2": 53.6, "formula": "C58Mo28P28Si60", "electron_barrier_eV": 0.51, "hole_barrier_eV": 1.71, "interface_energy_J_per_m2": 2.85, "rough_electron_barriers_at_the_semiconductors_upper_and_lower_faces_from_the_field_in_its_middle_eV": [0.33, 0.69], "k_mesh": [6, 4, 1], "largest_force_eV_per_angstrom": 0.101, "relaxation_settled": true, "thickest_mixed_layer_angstrom": 0.0, "contact_atoms": 56, "contact_atoms_over_3.6_angstrom_from_the_semiconductors": 40, "structure_from_the_learned_potential": {"lattice_angstrom": [[-6.157, 0.0, 0.0], [-3.079, -8.707, 0.0], [1.369, -3.986, 38.421]], "species": ["P", "P", "P", "P", "Mo", "Mo", "Mo", "Mo", "P", "P", "P", "P", "Mo", "Mo", "Mo", "Mo", "C", "Si", "Si", "C", "C", "Si", "Si", "Si", "C", "Si", "C", "C", "Si", "Si", "C", "C", "Si", "C", "Si", "C", "Si", "Si", "C", "Si", "C", "C", "Si", "C", "C", "Si", "Si", "Si", "C", "Si", "C", "Si", "C", "Si", "C", "Si", "C", "Si", "C", "Si", "C", "Si", "C", "Si", "C", "Si", "C", "Si", "C", "Si", "C", "Si", "C", "Si", "C", "Si", "C", "Si", "C", "Si", "C", "Si", "C", "Si", "C", "Si", "C", "Si", "C", "Si", "C", "Si", "C", "Si", "C", "Si", "C", "Si", "C", "Si", "C", "Si", "C", "Si", "C", "Si", "C", "Si", "C", "Si", "C", "Si", "C", "Si", "Si", "C", "C", "Si", "C", "C", "C", "Si", "Si", "C", "Si", "Si", "C", "Si", "Si", "C", "C", "C", "Si", "Si", "P", "P", "P", "P", "Mo", "Mo", "Mo", "Mo", "P", "P", "P", "P", "Mo", "Mo", "Mo", "Mo", "P", "P", "P", "P", "Mo", "Mo", "Mo", "Mo", "P", "P", "P", "P", "Mo", "Mo", "Mo", "Mo", "P", "P", "P", "P", "Mo", "Mo", "Mo", "Mo"], "cartesian_positions_angstrom": [[-2.777, -5.869, -15.973], [-4.271, -1.524, -15.931], [-5.062, -8.082, -15.902], [-6.584, -3.722, -15.853], [-4.25, -3.985, -15.582], [-6.612, -6.209, -15.56], [-1.921, -1.862, -15.554], [-8.875, -8.342, -15.549], [-5.094, -5.578, -13.848], [-6.493, -1.193, -13.733], [-2.687, -3.436, -13.667], [-7.378, -7.722, -13.613], [-2.791, -5.897, -13.578], [-5.015, -8.122, -13.505], [-4.12, -1.469, -13.505], [-6.488, -3.685, -13.341], [-2.719, -0.878, -11.815], [-1.521, -2.254, -11.543], [-4.628, -6.514, -11.51], [-6.143, -5.342, -11.509], [-3.09, -5.469, -11.464], [-7.65, -6.392, -11.447], [-5.205, -2.118, -11.447], [-3.003, -0.027, -10.148], [-7.645, -7.676, -10.082], [-3.132, -4.316, -10.043], [-4.677, -3.212, -9.998], [-4.564, -7.656, -10.0], [-6.108, -0.069, -9.997], [-6.189, -4.327, -9.983], [-1.592, -3.256, -9.968], [-3.077, -1.073, -8.522], [-7.698, -6.544, -8.493], [-3.085, -5.436, -8.488], [-4.605, -6.542, -8.47], [-6.158, -5.457, -8.469], [-1.556, -2.165, -8.451], [-4.612, -2.161, -8.452], [-6.157, -1.093, -8.434], [-6.158, -8.702, -6.957], [-7.701, -7.617, -6.943], [-4.613, -3.268, -6.928], [-3.076, -4.36, -6.934], [-1.54, -3.266, -6.924], [-4.619, -7.617, -6.924], [-6.156, -4.359, -6.929], [-3.083, -8.699, -6.915], [-7.696, -6.53, -5.392], [-6.156, -1.089, -5.384], [-4.62, -6.53, -5.387], [-3.079, -1.084, -5.403], [-4.616, -2.177, -5.389], [-6.158, -5.442, -5.387], [-1.54, -2.175, -5.387], [-3.078, -5.444, -5.39], [-6.157, -4.354, -3.848], [-7.696, -7.619, -3.848], [-3.079, -4.354, -3.848], [-4.618, -7.619, -3.848], [-3.079, 0.0, -3.848], [-4.618, -3.265, -3.848], [0.0, 0.0, -3.848], [-1.539, -3.265, -3.848], [-4.618, -2.177, -2.309], [-6.157, -5.442, -2.309], [-1.539, -2.177, -2.309], [-3.079, -5.442, -2.309], [-4.618, -6.531, -2.309], [-3.079, -1.088, -2.309], [-7.696, -6.531, -2.309], [-6.157, -1.088, -2.309], [-3.079, 0.0, -0.77], [-4.618, -3.265, -0.77], [0.0, 0.0, -0.77], [-1.539, -3.265, -0.77], [-3.079, -4.354, -0.77], [-4.618, -7.619, -0.77], [-6.157, -4.354, -0.77], [-7.696, -7.619, -0.77], [-4.618, -6.531, 0.77], [-3.079, -1.088, 0.77], [-7.696, -6.531, 0.77], [-6.157, -1.088, 0.77], [-1.539, -2.177, 0.77], [-3.079, -5.442, 0.77], [-4.618, -2.177, 0.77], [-6.157, -5.442, 0.77], [-3.079, -4.354, 2.309], [-4.618, -7.619, 2.309], [-6.157, -4.354, 2.309], [-7.696, -7.619, 2.309], [0.0, 0.0, 2.309], [-1.539, -3.265, 2.309], [-3.079, 0.0, 2.309], [-4.618, -3.265, 2.309], [-1.539, -2.177, 3.848], [-3.079, -5.442, 3.848], [-4.618, -2.177, 3.848], [-6.157, -5.442, 3.848], [-7.696, -6.531, 3.848], [-6.157, -1.088, 3.848], [-4.618, -6.531, 3.848], [-3.079, -1.088, 3.848], [-0.002, -0.013, 5.399], [-1.538, -3.261, 5.402], [-3.077, -0.007, 5.386], [-4.616, -3.261, 5.39], [-6.158, -4.351, 5.394], [-7.697, -7.625, 5.403], [-3.076, -4.344, 5.376], [-4.621, -7.631, 5.372], [-4.62, -6.529, 6.881], [-3.084, -5.449, 6.889], [-4.612, -2.172, 6.928], [-7.696, -6.52, 6.934], [-6.159, -5.438, 6.939], [-3.067, -1.084, 6.94], [-1.543, -2.204, 6.971], [-6.156, -1.097, 6.96], [-4.571, -7.591, 8.431], [-4.636, -3.268, 8.468], [-6.13, -8.656, 8.45], [-3.152, -4.436, 8.469], [-7.692, -7.586, 8.501], [-3.09, -8.698, 8.519], [-6.151, -4.365, 8.516], [-1.592, -3.374, 8.537], [-4.277, -6.241, 9.736], [-4.737, -2.083, 9.913], [-3.156, -1.086, 9.922], [-6.296, -1.107, 9.978], [-5.92, -5.46, 9.983], [-1.648, -2.207, 10.033], [-7.242, -6.711, 10.112], [-2.985, -0.498, 11.669], [-3.734, -7.192, 11.768], [-5.249, -2.894, 11.951], [-7.678, -4.976, 11.967], [-0.626, -0.878, 12.254], [-5.36, -5.276, 12.286], [-2.874, -3.045, 12.335], [-7.584, -7.379, 12.412], [-3.739, -4.636, 14.006], [-1.423, -2.396, 14.04], [-5.278, -0.298, 14.043], [-6.035, -6.799, 14.079], [-3.714, -7.125, 14.357], [-2.928, -0.567, 14.403], [-5.241, -2.762, 14.402], [-7.56, -4.938, 14.418], [-8.358, -6.492, 16.146], [-6.027, -4.307, 16.168], [-3.712, -2.12, 16.148], [-4.502, -8.65, 16.149], [-6.012, -6.783, 16.533], [-3.695, -4.609, 16.509], [-1.382, -2.44, 16.516], [-5.241, -0.266, 16.515], [-6.79, -8.343, 18.28], [-4.477, -6.16, 18.281], [-2.172, -3.988, 18.27], [-6.021, -1.811, 18.271], [-4.455, -8.642, 18.626], [-8.3, -6.467, 18.626], [-5.995, -4.289, 18.634], [-3.686, -2.118, 18.621], [-2.17, -1.483, 20.393], [-2.928, -8.019, 20.395], [-6.774, -5.844, 20.408], [-4.471, -3.672, 20.406], [-5.998, -1.8, 20.719], [-6.745, -8.309, 20.744], [-4.443, -6.151, 20.739], [-2.131, -3.96, 20.737]]}, "structure_relaxed_in_r2scan": {"lattice_angstrom": [[-6.157, 0.0, 0.0], [-3.079, -8.707, 0.0], [1.306, -3.803, 38.411]], "species": ["P", "P", "P", "P", "Mo", "Mo", "Mo", "Mo", "P", "P", "P", "P", "Mo", "Mo", "Mo", "Mo", "C", "Si", "Si", "C", "C", "Si", "Si", "Si", "C", "Si", "C", "C", "Si", "Si", "C", "C", "Si", "C", "Si", "C", "Si", "Si", "C", "Si", "C", "C", "Si", "C", "C", "Si", "Si", "Si", "C", "Si", "C", "Si", "C", "Si", "C", "Si", "C", "Si", "C", "Si", "C", "Si", "C", "Si", "C", "Si", "C", "Si", "C", "Si", "C", "Si", "C", "Si", "C", "Si", "C", "Si", "C", "Si", "C", "Si", "C", "Si", "C", "Si", "C", "Si", "C", "Si", "C", "Si", "C", "Si", "C", "Si", "C", "Si", "C", "Si", "C", "Si", "C", "Si", "C", "Si", "C", "Si", "C", "Si", "C", "Si", "C", "Si", "Si", "C", "C", "Si", "C", "C", "C", "Si", "Si", "C", "Si", "Si", "C", "Si", "Si", "C", "C", "C", "Si", "Si", "P", "P", "P", "P", "Mo", "Mo", "Mo", "Mo", "P", "P", "P", "P", "Mo", "Mo", "Mo", "Mo", "P", "P", "P", "P", "Mo", "Mo", "Mo", "Mo", "P", "P", "P", "P", "Mo", "Mo", "Mo", "Mo", "P", "P", "P", "P", "Mo", "Mo", "Mo", "Mo"], "cartesian_positions_angstrom": [[-2.785, -5.922, -15.951], [-4.266, -1.584, -15.94], [-5.05, -8.146, -15.903], [-6.593, -3.768, -15.851], [-4.238, -4.022, -15.537], [-6.608, -6.252, -15.52], [-1.919, -1.906, -15.527], [-8.844, -8.402, -15.545], [-5.105, -5.598, -13.818], [-6.468, -1.196, -13.731], [-2.697, -3.474, -13.608], [-7.384, -7.745, -13.591], [-2.816, -5.958, -13.545], [-5.002, -8.134, -13.51], [-4.084, -1.505, -13.509], [-6.502, -3.682, -13.355], [-2.684, -0.859, -11.814], [-1.497, -2.25, -11.542], [-4.634, -6.505, -11.506], [-6.152, -5.34, -11.5], [-3.086, -5.459, -11.443], [-7.65, -6.394, -11.444], [-5.177, -2.122, -11.456], [-3.009, -0.024, -10.14], [-7.652, -7.674, -10.078], [-3.138, -4.299, -10.034], [-4.684, -3.206, -9.987], [-4.564, -7.652, -10.0], [-6.113, -0.068, -10.013], [-6.195, -4.32, -9.977], [-1.592, -3.245, -9.966], [-3.083, -1.072, -8.512], [-7.701, -6.539, -8.496], [-3.085, -5.428, -8.488], [-4.6, -6.537, -8.47], [-6.158, -5.456, -8.47], [-1.56, -2.16, -8.449], [-4.622, -2.156, -8.448], [-6.163, -1.085, -8.436], [-6.161, -8.698, -6.958], [-7.704, -7.612, -6.943], [-4.615, -3.266, -6.925], [-3.076, -4.356, -6.933], [-1.539, -3.264, -6.922], [-4.621, -7.612, -6.924], [-6.157, -4.357, -6.928], [-3.086, -8.698, -6.918], [-7.697, -6.529, -5.394], [-6.157, -1.086, -5.383], [-4.62, -6.529, -5.388], [-3.08, -1.082, -5.402], [-4.617, -2.176, -5.389], [-6.158, -5.44, -5.385], [-1.54, -2.175, -5.388], [-3.079, -5.442, -5.388], [-6.157, -4.354, -3.848], [-7.696, -7.619, -3.848], [-3.079, -4.354, -3.848], [-4.618, -7.619, -3.848], [-3.079, 0.0, -3.848], [-4.618, -3.265, -3.848], [0.0, 0.0, -3.848], [-1.539, -3.265, -3.848], [-4.618, -2.177, -2.309], [-6.157, -5.442, -2.309], [-1.539, -2.177, -2.309], [-3.079, -5.442, -2.309], [-4.618, -6.531, -2.309], [-3.079, -1.088, -2.309], [-7.696, -6.531, -2.309], [-6.157, -1.088, -2.309], [-3.079, 0.0, -0.77], [-4.618, -3.265, -0.77], [0.0, 0.0, -0.77], [-1.539, -3.265, -0.77], [-3.079, -4.354, -0.77], [-4.618, -7.619, -0.77], [-6.157, -4.354, -0.77], [-7.696, -7.619, -0.77], [-4.618, -6.531, 0.77], [-3.079, -1.088, 0.77], [-7.696, -6.531, 0.77], [-6.157, -1.088, 0.77], [-1.539, -2.177, 0.77], [-3.079, -5.442, 0.77], [-4.618, -2.177, 0.77], [-6.157, -5.442, 0.77], [-3.079, -4.354, 2.309], [-4.618, -7.619, 2.309], [-6.157, -4.354, 2.309], [-7.696, -7.619, 2.309], [0.0, 0.0, 2.309], [-1.539, -3.265, 2.309], [-3.079, 0.0, 2.309], [-4.618, -3.265, 2.309], [-1.539, -2.177, 3.848], [-3.079, -5.442, 3.848], [-4.618, -2.177, 3.848], [-6.157, -5.442, 3.848], [-7.696, -6.531, 3.848], [-6.157, -1.088, 3.848], [-4.618, -6.531, 3.848], [-3.079, -1.088, 3.848], [-0.001, -0.014, 5.401], [-1.536, -3.262, 5.401], [-3.075, -0.008, 5.384], [-4.613, -3.262, 5.39], [-6.155, -4.353, 5.392], [-7.695, -7.628, 5.4], [-3.074, -4.35, 5.379], [-4.619, -7.632, 5.375], [-4.614, -6.536, 6.887], [-3.081, -5.458, 6.889], [-4.611, -2.172, 6.927], [-7.69, -6.525, 6.934], [-6.152, -5.443, 6.932], [-3.062, -1.085, 6.936], [-1.54, -2.206, 6.97], [-6.153, -1.097, 6.96], [-4.561, -7.591, 8.449], [-4.629, -3.272, 8.454], [-6.116, -8.668, 8.448], [-3.149, -4.435, 8.461], [-7.681, -7.593, 8.501], [-3.082, -8.713, 8.529], [-6.152, -4.364, 8.498], [-1.586, -3.374, 8.528], [-4.303, -6.238, 9.762], [-4.694, -2.1, 9.903], [-3.134, -1.088, 9.91], [-6.276, -1.154, 9.97], [-5.95, -5.462, 9.963], [-1.634, -2.229, 10.04], [-7.244, -6.742, 10.114], [-2.97, -0.5, 11.67], [-3.723, -7.226, 11.774], [-5.234, -2.893, 11.977], [-7.647, -4.969, 11.999], [-0.619, -0.898, 12.258], [-5.331, -5.269, 12.308], [-2.894, -3.043, 12.315], [-7.582, -7.38, 12.411], [-3.732, -4.63, 14.019], [-1.43, -2.418, 14.051], [-5.287, -0.299, 14.033], [-6.039, -6.807, 14.072], [-3.72, -7.127, 14.348], [-2.933, -0.584, 14.393], [-5.235, -2.755, 14.405], [-7.562, -4.928, 14.414], [-8.368, -6.468, 16.149], [-6.032, -4.287, 16.184], [-3.717, -2.098, 16.164], [-4.513, -8.639, 16.152], [-6.018, -6.755, 16.516], [-3.704, -4.582, 16.511], [-1.389, -2.411, 16.512], [-5.25, -0.228, 16.508], [-6.813, -8.291, 18.277], [-4.5, -6.111, 18.281], [-2.191, -3.938, 18.276], [-6.044, -1.76, 18.273], [-4.479, -8.584, 18.63], [-8.324, -6.419, 18.623], [-6.018, -4.236, 18.638], [-3.709, -2.058, 18.624], [-2.207, -1.407, 20.415], [-2.97, -7.943, 20.421], [-6.817, -5.769, 20.425], [-4.507, -3.599, 20.417], [-6.036, -1.72, 20.717], [-6.782, -8.229, 20.741], [-4.481, -6.067, 20.732], [-2.16, -3.877, 20.725]]}}, {"contact_face": "(11-21)", "contact_strains_percent": [5.7, -4.8], "area_angstrom2": 40.2, "formula": "C46Mo16P18Si48", "electron_barrier_eV": 0.29, "hole_barrier_eV": 1.93, "interface_energy_J_per_m2": 2.57, "rough_electron_barriers_at_the_semiconductors_upper_and_lower_faces_from_the_field_in_its_middle_eV": [-0.1, 0.69], "k_mesh": [6, 4, 1], "largest_force_eV_per_angstrom": 0.097, "relaxation_settled": true, "thickest_mixed_layer_angstrom": 0.0, "contact_atoms": 34, "contact_atoms_over_3.6_angstrom_from_the_semiconductors": 22, "structure_from_the_learned_potential": {"lattice_angstrom": [[3.079, 4.354, 0.0], [-6.157, 4.354, 0.0], [-2.566, 2.322, 37.314]], "species": ["P", "P", "Mo", "Mo", "P", "P", "Mo", "Mo", "P", "P", "Si", "Si", "C", "C", "Si", "C", "Si", "C", "C", "C", "Si", "Si", "Si", "C", "Si", "Si", "C", "C", "C", "C", "Si", "C", "Si", "Si", "Si", "C", "Si", "C", "Si", "C", "Si", "C", "Si", "C", "Si", "C", "Si", "C", "Si", "C", "Si", "C", "Si", "C", "Si", "C", "Si", "C", "Si", "C", "Si", "C", "Si", "C", "Si", "C", "Si", "C", "Si", "C", "Si", "C", "Si", "C", "Si", "C", "Si", "C", "Si", "C", "Si", "C", "Si", "C", "Si", "Si", "C", "C", "C", "Si", "Si", "C", "Si", "C", "C", "Si", "Si", "Si", "C", "C", "Si", "C", "Si", "Si", "P", "P", "Mo", "Mo", "P", "P", "Mo", "Mo", "P", "P", "Mo", "Mo", "P", "P", "Mo", "Mo", "P", "P", "Mo", "Mo", "P", "P", "Mo", "Mo"], "cartesian_positions_angstrom": [[-0.396, 0.982, -15.887], [-1.995, 5.281, -15.697], [-0.602, 3.301, -15.131], [-2.19, 7.62, -15.087], [-2.904, 2.653, -14.349], [1.739, 2.609, -14.279], [1.51, 5.097, -13.884], [-3.132, 4.874, -13.45], [-5.612, 4.41, -12.906], [-0.535, 4.406, -12.889], [-1.6, 2.097, -11.639], [-4.566, 6.588, -11.618], [-3.093, 3.27, -11.611], [-0.078, 3.229, -11.539], [-1.503, 6.482, -11.522], [-2.975, 7.654, -11.501], [-3.09, 4.344, -10.069], [-4.601, 5.496, -10.042], [1.522, 5.413, -10.028], [-1.536, 5.409, -9.992], [-0.007, 4.32, -9.979], [0.022, 0.044, -9.976], [-1.553, 2.17, -8.486], [-3.086, 3.27, -8.492], [1.553, 2.192, -8.471], [-1.538, 6.53, -8.469], [-3.067, 7.635, -8.462], [-0.004, 3.246, -8.454], [-4.611, 5.447, -6.934], [-1.545, 1.088, -6.935], [-3.078, 4.352, -6.941], [-1.54, 5.442, -6.929], [-0.004, 4.35, -6.924], [0.003, 0.01, -6.924], [-1.54, 6.531, -5.389], [-3.08, 3.267, -5.394], [-4.615, 6.532, -5.389], [-3.078, 7.623, -5.388], [-1.542, 2.177, -5.391], [0.0, 3.263, -5.386], [-3.079, 4.354, -3.848], [-1.539, 5.442, -3.848], [-6.157, 4.354, -3.848], [-4.618, 5.442, -3.848], [0.0, 4.354, -3.848], [-1.539, 1.088, -3.848], [-1.539, 6.531, -2.309], [-3.079, 3.265, -2.309], [-4.618, 6.531, -2.309], [-3.079, 7.619, -2.309], [-1.539, 2.177, -2.309], [0.0, 3.265, -2.309], [-3.079, 4.354, -0.77], [-1.539, 5.442, -0.77], [-6.157, 4.354, -0.77], [-4.618, 5.442, -0.77], [0.0, 4.354, -0.77], [-1.539, 1.088, -0.77], [-1.539, 6.531, 0.77], [-3.079, 3.265, 0.77], [-4.618, 6.531, 0.77], [-3.079, 7.619, 0.77], [-1.539, 2.177, 0.77], [0.0, 3.265, 0.77], [-3.079, 4.354, 2.309], [-1.539, 5.442, 2.309], [-6.157, 4.354, 2.309], [-4.618, 5.442, 2.309], [0.0, 4.354, 2.309], [-1.539, 1.088, 2.309], [-1.539, 6.531, 3.848], [-3.079, 3.265, 3.848], [-4.618, 6.531, 3.848], [-3.079, 7.619, 3.848], [-1.539, 2.177, 3.848], [0.0, 3.265, 3.848], [-3.08, 4.349, 5.394], [-1.539, 5.44, 5.404], [-6.156, 4.352, 5.375], [-4.619, 5.436, 5.379], [0.002, 4.355, 5.39], [-1.537, 1.091, 5.395], [1.534, 2.173, 6.904], [-3.085, 7.607, 6.908], [-1.536, 2.183, 6.931], [-1.538, 6.524, 6.945], [0.006, 3.27, 6.939], [-3.078, 3.26, 6.953], [-4.634, 5.413, 8.422], [-0.017, -0.006, 8.419], [0.03, 4.352, 8.483], [-1.544, 1.124, 8.496], [-3.089, 4.347, 8.492], [-1.522, 5.411, 8.52], [-3.072, 7.526, 9.896], [-4.6, 6.42, 9.979], [-1.508, 6.521, 10.043], [-1.547, 2.25, 10.045], [0.037, 3.256, 10.043], [-3.125, 3.338, 10.121], [-3.128, 8.526, 11.4], [-1.418, 1.054, 11.448], [-3.697, 4.618, 11.535], [0.192, 4.28, 11.606], [-1.849, 5.732, 12.354], [-0.586, 1.594, 12.996], [-5.282, 3.832, 13.567], [-0.712, 3.838, 13.76], [-3.025, 3.274, 14.249], [1.606, 3.248, 14.264], [-3.215, 5.632, 15.087], [-1.671, 1.236, 15.109], [-5.443, 5.036, 15.747], [-0.87, 5.064, 15.797], [-4.121, 3.027, 16.495], [0.49, 3.036, 16.501], [-1.762, 2.433, 17.202], [-3.318, 6.758, 17.193], [-0.427, 0.406, 17.906], [-1.961, 4.754, 17.942], [-4.236, 4.173, 18.631], [0.407, 4.14, 18.646], [-2.87, 2.126, 19.341], [-4.411, 6.498, 19.378], [-0.522, 1.527, 20.08], [-2.051, 5.906, 20.078], [-5.35, 3.891, 20.756], [-0.696, 3.854, 20.801]]}, "structure_relaxed_in_r2scan": {"lattice_angstrom": [[3.079, 4.354, 0.0], [-6.157, 4.354, 0.0], [-2.512, 2.304, 37.312]], "species": ["P", "P", "Mo", "Mo", "P", "P", "Mo", "Mo", "P", "P", "Si", "Si", "C", "C", "Si", "C", "Si", "C", "C", "C", "Si", "Si", "Si", "C", "Si", "Si", "C", "C", "C", "C", "Si", "C", "Si", "Si", "Si", "C", "Si", "C", "Si", "C", "Si", "C", "Si", "C", "Si", "C", "Si", "C", "Si", "C", "Si", "C", "Si", "C", "Si", "C", "Si", "C", "Si", "C", "Si", "C", "Si", "C", "Si", "C", "Si", "C", "Si", "C", "Si", "C", "Si", "C", "Si", "C", "Si", "C", "Si", "C", "Si", "C", "Si", "C", "Si", "Si", "C", "C", "C", "Si", "Si", "C", "Si", "C", "C", "Si", "Si", "Si", "C", "C", "Si", "C", "Si", "Si", "P", "P", "Mo", "Mo", "P", "P", "Mo", "Mo", "P", "P", "Mo", "Mo", "P", "P", "Mo", "Mo", "P", "P", "Mo", "Mo", "P", "P", "Mo", "Mo"], "cartesian_positions_angstrom": [[-0.426, 0.995, -15.892], [-2.041, 5.273, -15.686], [-0.64, 3.297, -15.108], [-2.204, 7.602, -15.076], [-2.912, 2.635, -14.356], [1.719, 2.603, -14.246], [1.503, 5.072, -13.878], [-3.126, 4.856, -13.432], [-5.618, 4.391, -12.895], [-0.53, 4.415, -12.86], [-1.594, 2.086, -11.646], [-4.555, 6.586, -11.636], [-3.087, 3.276, -11.617], [-0.079, 3.227, -11.53], [-1.503, 6.472, -11.538], [-2.966, 7.658, -11.49], [-3.084, 4.351, -10.071], [-4.595, 5.504, -10.032], [1.525, 5.412, -10.023], [-1.526, 5.414, -9.988], [-0.003, 4.318, -9.977], [0.031, 0.048, -9.976], [-1.548, 2.169, -8.491], [-3.081, 3.27, -8.49], [1.559, 2.196, -8.474], [-1.533, 6.529, -8.472], [-3.059, 7.638, -8.457], [0.0, 3.244, -8.45], [-4.606, 5.45, -6.931], [-1.542, 1.086, -6.933], [-3.075, 4.352, -6.943], [-1.537, 5.441, -6.925], [-0.001, 4.348, -6.926], [0.009, 0.01, -6.925], [-1.538, 6.531, -5.393], [-3.077, 3.266, -5.39], [-4.613, 6.533, -5.393], [-3.075, 7.624, -5.384], [-1.54, 2.176, -5.396], [0.0, 3.263, -5.382], [-3.079, 4.354, -3.848], [-1.539, 5.442, -3.848], [-6.157, 4.354, -3.848], [-4.618, 5.442, -3.848], [0.0, 4.354, -3.848], [-1.539, 1.088, -3.848], [-1.539, 6.531, -2.309], [-3.079, 3.265, -2.309], [-4.618, 6.531, -2.309], [-3.079, 7.619, -2.309], [-1.539, 2.177, -2.309], [0.0, 3.265, -2.309], [-3.079, 4.354, -0.77], [-1.539, 5.442, -0.77], [-6.157, 4.354, -0.77], [-4.618, 5.442, -0.77], [0.0, 4.354, -0.77], [-1.539, 1.088, -0.77], [-1.539, 6.531, 0.77], [-3.079, 3.265, 0.77], [-4.618, 6.531, 0.77], [-3.079, 7.619, 0.77], [-1.539, 2.177, 0.77], [0.0, 3.265, 0.77], [-3.079, 4.354, 2.309], [-1.539, 5.442, 2.309], [-6.157, 4.354, 2.309], [-4.618, 5.442, 2.309], [0.0, 4.354, 2.309], [-1.539, 1.088, 2.309], [-1.539, 6.531, 3.848], [-3.079, 3.265, 3.848], [-4.618, 6.531, 3.848], [-3.079, 7.619, 3.848], [-1.539, 2.177, 3.848], [0.0, 3.265, 3.848], [-3.08, 4.352, 5.394], [-1.54, 5.444, 5.403], [-6.158, 4.352, 5.378], [-4.62, 5.438, 5.377], [0.001, 4.356, 5.391], [-1.538, 1.093, 5.395], [1.533, 2.173, 6.906], [-3.088, 7.613, 6.912], [-1.54, 2.184, 6.936], [-1.538, 6.529, 6.951], [0.005, 3.27, 6.934], [-3.079, 3.268, 6.949], [-4.634, 5.424, 8.416], [-0.017, 0.003, 8.43], [0.023, 4.352, 8.483], [-1.55, 1.125, 8.493], [-3.09, 4.355, 8.495], [-1.526, 5.419, 8.512], [-3.068, 7.546, 9.902], [-4.592, 6.428, 9.991], [-1.506, 6.526, 10.048], [-1.555, 2.257, 10.047], [0.033, 3.26, 10.036], [-3.128, 3.354, 10.111], [-3.151, 8.532, 11.425], [-1.448, 1.057, 11.446], [-3.712, 4.626, 11.569], [0.139, 4.291, 11.614], [-1.851, 5.727, 12.372], [-0.661, 1.611, 12.998], [-5.276, 3.829, 13.559], [-0.73, 3.856, 13.77], [-3.028, 3.276, 14.222], [1.598, 3.243, 14.256], [-3.207, 5.63, 15.077], [-1.662, 1.229, 15.117], [-5.439, 5.023, 15.743], [-0.85, 5.067, 15.813], [-4.122, 3.03, 16.452], [0.512, 3.037, 16.467], [-1.755, 2.447, 17.21], [-3.307, 6.756, 17.188], [-0.417, 0.407, 17.908], [-1.941, 4.755, 17.951], [-4.227, 4.149, 18.62], [0.41, 4.12, 18.657], [-2.85, 2.125, 19.343], [-4.382, 6.479, 19.385], [-0.51, 1.512, 20.082], [-2.023, 5.888, 20.098], [-5.314, 3.872, 20.776], [-0.666, 3.836, 20.816]]}}, {"contact_face": "(10-11)", "contact_strains_percent": [2.3, -4.5], "area_angstrom2": 53.6, "formula": "C62Mo28P28Si64", "electron_barrier_eV": 0.79, "hole_barrier_eV": 1.43, "interface_energy_J_per_m2": 2.78, "k_mesh": [6, 4, 1], "largest_force_eV_per_angstrom": 0.082, "relaxation_settled": true, "thickest_mixed_layer_angstrom": 0.0, "contact_atoms": 56, "contact_atoms_over_3.6_angstrom_from_the_semiconductors": 40, "structure_from_the_learned_potential": {"lattice_angstrom": [[-6.157, 0.0, 0.0], [-3.079, -8.707, 0.0], [3.324, 4.244, 39.968]], "species": ["P", "P", "P", "P", "Mo", "Mo", "Mo", "Mo", "P", "P", "Mo", "P", "Mo", "Mo", "Mo", "P", "Si", "C", "C", "Si", "C", "Si", "Si", "Si", "C", "C", "Si", "Si", "C", "C", "Si", "C", "Si", "Si", "Si", "C", "C", "Si", "C", "Si", "C", "Si", "C", "C", "C", "Si", "Si", "Si", "C", "Si", "C", "Si", "C", "Si", "C", "Si", "C", "Si", "C", "Si", "C", "Si", "C", "Si", "C", "Si", "C", "Si", "C", "Si", "C", "Si", "C", "Si", "C", "Si", "C", "Si", "C", "Si", "C", "Si", "C", "Si", "C", "Si", "C", "Si", "C", "Si", "C", "Si", "C", "Si", "C", "Si", "C", "Si", "C", "Si", "C", "Si", "C", "Si", "C", "Si", "C", "Si", "C", "Si", "C", "Si", "C", "Si", "Si", "C", "Si", "C", "C", "C", "Si", "Si", "C", "C", "C", "Si", "Si", "C", "Si", "Si", "C", "Si", "C", "C", "Si", "Si", "Si", "C", "C", "Si", "C", "Si", "P", "P", "P", "P", "Mo", "Mo", "Mo", "Mo", "P", "P", "P", "P", "Mo", "Mo", "Mo", "Mo", "P", "P", "P", "P", "Mo", "Mo", "Mo", "Mo", "P", "P", "P", "P", "Mo", "Mo", "Mo", "Mo", "P", "P", "P", "P", "Mo", "Mo", "Mo", "Mo"], "cartesian_positions_angstrom": [[-4.893, -6.569, -16.008], [-6.411, -2.248, -15.937], [-2.573, -4.407, -15.894], [-4.102, -0.048, -15.896], [-3.372, -8.474, -15.612], [-2.589, -1.923, -15.588], [-7.233, -6.29, -15.584], [-4.917, -4.118, -15.553], [-2.663, -6.897, -13.82], [-4.129, -2.539, -13.763], [-5.034, -6.631, -13.691], [-1.777, -0.316, -13.674], [-6.451, -2.187, -13.551], [-4.16, 0.006, -13.481], [-2.683, -4.389, -13.472], [-6.443, -4.619, -13.343], [-2.025, -2.401, -11.76], [-6.07, -5.526, -11.672], [-3.332, -1.044, -11.57], [-7.634, -6.624, -11.543], [-2.912, -5.442, -11.457], [-4.407, -6.494, -11.41], [-5.071, -1.787, -11.351], [-6.177, -4.331, -10.112], [-1.566, -3.22, -10.074], [-4.689, -3.225, -10.06], [-3.065, -0.022, -10.047], [-3.09, -4.31, -10.033], [-4.545, -7.709, -10.012], [-7.642, -7.62, -9.956], [-6.044, -0.069, -9.937], [-6.153, -5.432, -8.535], [-1.539, -2.174, -8.492], [-4.608, -6.54, -8.477], [-7.698, -6.504, -8.47], [-3.076, -1.099, -8.484], [-3.094, -5.42, -8.475], [-4.621, -2.193, -8.461], [-6.152, -1.105, -8.395], [-6.152, -4.355, -6.957], [-1.537, -3.271, -6.948], [-6.162, -8.708, -6.941], [-7.697, -7.607, -6.928], [-4.624, -7.615, -6.93], [-4.612, -3.273, -6.924], [-3.078, -4.356, -6.927], [-3.079, -8.698, -6.903], [-7.694, -6.527, -5.387], [-6.157, -1.09, -5.376], [-4.62, -6.527, -5.388], [-3.078, -1.089, -5.395], [-4.618, -2.178, -5.387], [-6.157, -5.438, -5.401], [-1.538, -2.181, -5.396], [-3.078, -5.443, -5.385], [-6.157, -4.354, -3.848], [-7.696, -7.619, -3.848], [-3.079, -4.354, -3.848], [-4.618, -7.619, -3.848], [-3.079, 0.0, -3.848], [-4.618, -3.265, -3.848], [0.0, 0.0, -3.848], [-1.539, -3.265, -3.848], [-4.618, -2.177, -2.309], [-6.157, -5.442, -2.309], [-1.539, -2.177, -2.309], [-3.079, -5.442, -2.309], [-4.618, -6.531, -2.309], [-3.079, -1.088, -2.309], [-7.696, -6.531, -2.309], [-6.157, -1.088, -2.309], [-3.079, 0.0, -0.77], [-4.618, -3.265, -0.77], [0.0, 0.0, -0.77], [-1.539, -3.265, -0.77], [-3.079, -4.354, -0.77], [-4.618, -7.619, -0.77], [-6.157, -4.354, -0.77], [-7.696, -7.619, -0.77], [-4.618, -6.531, 0.77], [-3.079, -1.088, 0.77], [-7.696, -6.531, 0.77], [-6.157, -1.088, 0.77], [-1.539, -2.177, 0.77], [-3.079, -5.442, 0.77], [-4.618, -2.177, 0.77], [-6.157, -5.442, 0.77], [-3.079, -4.354, 2.309], [-4.618, -7.619, 2.309], [-6.157, -4.354, 2.309], [-7.696, -7.619, 2.309], [0.0, 0.0, 2.309], [-1.539, -3.265, 2.309], [-3.079, 0.0, 2.309], [-4.618, -3.265, 2.309], [-1.539, -2.177, 3.848], [-3.079, -5.442, 3.848], [-4.618, -2.177, 3.848], [-6.157, -5.442, 3.848], [-7.696, -6.531, 3.848], [-6.157, -1.088, 3.848], [-4.618, -6.531, 3.848], [-3.079, -1.088, 3.848], [0.001, 0.001, 5.386], [-1.54, -3.267, 5.382], [-3.08, 0.0, 5.393], [-4.617, -3.264, 5.396], [-6.156, -4.354, 5.386], [-7.697, -7.619, 5.388], [-3.078, -4.357, 5.396], [-4.617, -7.621, 5.388], [-1.543, -2.171, 6.916], [-6.152, -5.449, 6.919], [-4.618, -6.537, 6.932], [-7.691, -6.539, 6.935], [-6.161, -1.086, 6.924], [-4.62, -2.175, 6.943], [-3.081, -1.086, 6.939], [-3.077, -5.449, 6.947], [-1.539, -3.273, 8.424], [-6.163, -4.35, 8.445], [-3.081, -8.706, 8.462], [-7.692, -7.632, 8.48], [-4.629, -7.608, 8.485], [-4.617, -3.261, 8.49], [-3.084, -4.338, 8.484], [-3.063, -0.027, 8.503], [-6.115, -1.12, 9.984], [-7.728, -6.503, 10.0], [-1.443, -2.268, 10.005], [-6.237, -5.397, 10.009], [-4.666, -6.463, 10.02], [-3.101, -5.408, 10.043], [-3.002, -1.175, 10.068], [-4.581, -2.207, 10.086], [-6.504, -4.054, 11.374], [-3.121, -8.636, 11.398], [-7.67, -7.695, 11.435], [-4.571, -7.538, 11.481], [-6.063, -8.664, 11.524], [-4.757, -3.319, 11.586], [-3.372, -4.624, 11.745], [-7.69, -7.162, 13.192], [-0.688, -0.794, 13.395], [-2.977, -2.754, 13.508], [-5.436, -5.102, 13.549], [-7.746, -4.732, 13.7], [-3.93, -6.954, 13.738], [-5.308, -2.686, 13.84], [-3.026, -0.438, 13.956], [-3.055, -5.431, 15.519], [-6.9, -3.241, 15.543], [-5.358, -7.569, 15.578], [-4.606, -1.067, 15.586], [-7.722, -7.275, 15.913], [-0.763, -0.743, 15.92], [-3.072, -2.938, 15.934], [-5.391, -5.107, 15.948], [-2.286, -1.377, 17.69], [-4.608, -3.549, 17.701], [-6.935, -5.755, 17.677], [-3.051, -7.907, 17.675], [-4.624, -1.076, 18.05], [-6.941, -3.257, 18.032], [-3.103, -5.418, 18.032], [-5.392, -7.602, 18.042], [-6.921, -8.233, 19.809], [-6.159, -1.703, 19.798], [-2.308, -3.881, 19.79], [-4.614, -6.055, 19.801], [-3.1, -7.932, 20.155], [-2.33, -1.395, 20.163], [-4.64, -3.571, 20.159], [-6.953, -5.755, 20.149], [-2.315, -6.384, 21.93], [-4.621, -8.54, 21.952], [-3.854, -2.027, 21.938], [-6.168, -4.203, 21.915], [-4.644, -6.067, 22.26], [-6.961, -8.262, 22.273], [-6.184, -1.71, 22.247], [-2.346, -3.91, 22.246]]}, "structure_relaxed_in_r2scan": {"lattice_angstrom": [[-6.157, 0.0, 0.0], [-3.079, -8.707, 0.0], [3.38, 4.142, 39.976]], "species": ["P", "P", "P", "P", "Mo", "Mo", "Mo", "Mo", "P", "P", "Mo", "P", "Mo", "Mo", "Mo", "P", "Si", "C", "C", "Si", "C", "Si", "Si", "Si", "C", "C", "Si", "Si", "C", "C", "Si", "C", "Si", "Si", "Si", "C", "C", "Si", "C", "Si", "C", "Si", "C", "C", "C", "Si", "Si", "Si", "C", "Si", "C", "Si", "C", "Si", "C", "Si", "C", "Si", "C", "Si", "C", "Si", "C", "Si", "C", "Si", "C", "Si", "C", "Si", "C", "Si", "C", "Si", "C", "Si", "C", "Si", "C", "Si", "C", "Si", "C", "Si", "C", "Si", "C", "Si", "C", "Si", "C", "Si", "C", "Si", "C", "Si", "C", "Si", "C", "Si", "C", "Si", "C", "Si", "C", "Si", "C", "Si", "C", "Si", "C", "Si", "C", "Si", "Si", "C", "Si", "C", "C", "C", "Si", "Si", "C", "C", "C", "Si", "Si", "C", "Si", "Si", "C", "Si", "C", "C", "Si", "Si", "Si", "C", "C", "Si", "C", "Si", "P", "P", "P", "P", "Mo", "Mo", "Mo", "Mo", "P", "P", "P", "P", "Mo", "Mo", "Mo", "Mo", "P", "P", "P", "P", "Mo", "Mo", "Mo", "Mo", "P", "P", "P", "P", "Mo", "Mo", "Mo", "Mo", "P", "P", "P", "P", "Mo", "Mo", "Mo", "Mo"], "cartesian_positions_angstrom": [[-4.916, -6.574, -16.01], [-6.426, -2.262, -15.96], [-2.575, -4.433, -15.899], [-4.12, -0.075, -15.906], [-3.407, -8.485, -15.598], [-2.609, -1.954, -15.567], [-7.272, -6.336, -15.571], [-4.931, -4.13, -15.537], [-2.682, -6.956, -13.768], [-4.148, -2.579, -13.734], [-5.068, -6.644, -13.683], [-1.789, -0.34, -13.686], [-6.474, -2.222, -13.562], [-4.164, -0.061, -13.472], [-2.704, -4.419, -13.485], [-6.435, -4.626, -13.349], [-2.021, -2.38, -11.742], [-6.065, -5.536, -11.686], [-3.337, -1.041, -11.566], [-7.629, -6.612, -11.515], [-2.908, -5.433, -11.45], [-4.397, -6.496, -11.412], [-5.085, -1.797, -11.354], [-6.169, -4.333, -10.102], [-1.567, -3.216, -10.073], [-4.687, -3.225, -10.055], [-3.065, -0.018, -10.038], [-3.093, -4.307, -10.02], [-4.544, -7.707, -10.021], [-7.636, -7.617, -9.952], [-6.039, -0.08, -9.952], [-6.15, -5.436, -8.535], [-1.534, -2.169, -8.486], [-4.602, -6.544, -8.481], [-7.695, -6.505, -8.468], [-3.075, -1.1, -8.481], [-3.09, -5.421, -8.471], [-4.622, -2.19, -8.458], [-6.148, -1.1, -8.394], [-6.149, -4.356, -6.956], [-1.533, -3.272, -6.947], [-6.16, -8.71, -6.94], [-7.696, -7.608, -6.928], [-4.622, -7.615, -6.931], [-4.61, -3.272, -6.923], [-3.076, -4.357, -6.924], [-3.078, -8.701, -6.904], [-7.694, -6.529, -5.388], [-6.156, -1.087, -5.375], [-4.619, -6.528, -5.39], [-3.077, -1.088, -5.394], [-4.617, -2.177, -5.387], [-6.156, -5.438, -5.401], [-1.536, -2.18, -5.396], [-3.076, -5.443, -5.385], [-6.157, -4.354, -3.848], [-7.696, -7.619, -3.848], [-3.079, -4.354, -3.848], [-4.618, -7.619, -3.848], [-3.079, 0.0, -3.848], [-4.618, -3.265, -3.848], [0.0, 0.0, -3.848], [-1.539, -3.265, -3.848], [-4.618, -2.177, -2.309], [-6.157, -5.442, -2.309], [-1.539, -2.177, -2.309], [-3.079, -5.442, -2.309], [-4.618, -6.531, -2.309], [-3.079, -1.088, -2.309], [-7.696, -6.531, -2.309], [-6.157, -1.088, -2.309], [-3.079, 0.0, -0.77], [-4.618, -3.265, -0.77], [0.0, 0.0, -0.77], [-1.539, -3.265, -0.77], [-3.079, -4.354, -0.77], [-4.618, -7.619, -0.77], [-6.157, -4.354, -0.77], [-7.696, -7.619, -0.77], [-4.618, -6.531, 0.77], [-3.079, -1.088, 0.77], [-7.696, -6.531, 0.77], [-6.157, -1.088, 0.77], [-1.539, -2.177, 0.77], [-3.079, -5.442, 0.77], [-4.618, -2.177, 0.77], [-6.157, -5.442, 0.77], [-3.079, -4.354, 2.309], [-4.618, -7.619, 2.309], [-6.157, -4.354, 2.309], [-7.696, -7.619, 2.309], [0.0, 0.0, 2.309], [-1.539, -3.265, 2.309], [-3.079, 0.0, 2.309], [-4.618, -3.265, 2.309], [-1.539, -2.177, 3.848], [-3.079, -5.442, 3.848], [-4.618, -2.177, 3.848], [-6.157, -5.442, 3.848], [-7.696, -6.531, 3.848], [-6.157, -1.088, 3.848], [-4.618, -6.531, 3.848], [-3.079, -1.088, 3.848], [0.001, 0.003, 5.385], [-1.54, -3.262, 5.38], [-3.08, 0.003, 5.392], [-4.618, -3.261, 5.397], [-6.156, -4.351, 5.384], [-7.697, -7.615, 5.388], [-3.078, -4.354, 5.396], [-4.617, -7.618, 5.388], [-1.544, -2.166, 6.91], [-6.152, -5.442, 6.918], [-4.62, -6.531, 6.929], [-7.69, -6.532, 6.931], [-6.162, -1.078, 6.926], [-4.62, -2.168, 6.943], [-3.08, -1.079, 6.939], [-3.077, -5.442, 6.948], [-1.539, -3.262, 8.414], [-6.168, -4.343, 8.441], [-3.079, -8.692, 8.46], [-7.692, -7.623, 8.477], [-4.63, -7.597, 8.486], [-4.623, -3.252, 8.488], [-3.086, -4.325, 8.482], [-3.062, -0.02, 8.506], [-6.112, -1.097, 9.983], [-7.73, -6.492, 9.99], [-1.436, -2.25, 9.988], [-6.242, -5.383, 10.004], [-4.67, -6.451, 10.016], [-3.103, -5.39, 10.042], [-3.005, -1.162, 10.075], [-4.583, -2.192, 10.078], [-6.52, -4.032, 11.361], [-3.105, -8.604, 11.384], [-7.664, -7.675, 11.433], [-4.568, -7.535, 11.477], [-6.059, -8.661, 11.544], [-4.767, -3.32, 11.575], [-3.384, -4.614, 11.748], [-7.689, -7.165, 13.199], [-0.724, -0.741, 13.429], [-3.016, -2.734, 13.523], [-5.461, -5.077, 13.546], [-7.766, -4.719, 13.703], [-3.931, -6.946, 13.755], [-5.342, -2.665, 13.842], [-3.03, -0.42, 13.988], [-3.06, -5.422, 15.547], [-6.916, -3.241, 15.55], [-5.358, -7.546, 15.59], [-4.62, -1.067, 15.584], [-7.737, -7.274, 15.927], [-0.765, -0.74, 15.911], [-3.082, -2.943, 15.928], [-5.406, -5.11, 15.941], [-2.291, -1.401, 17.697], [-4.614, -3.563, 17.71], [-6.934, -5.777, 17.691], [-3.056, -7.927, 17.685], [-4.629, -1.103, 18.041], [-6.946, -3.286, 18.034], [-3.108, -5.439, 18.03], [-5.394, -7.64, 18.05], [-6.912, -8.291, 19.813], [-6.15, -1.763, 19.8], [-2.299, -3.938, 19.799], [-4.603, -6.104, 19.806], [-3.09, -7.991, 20.162], [-2.32, -1.458, 20.169], [-4.63, -3.634, 20.173], [-6.945, -5.818, 20.156], [-2.289, -6.468, 21.949], [-4.599, -8.623, 21.966], [-3.834, -2.116, 21.958], [-6.148, -4.281, 21.931], [-4.623, -6.148, 22.257], [-6.945, -8.348, 22.271], [-6.167, -1.792, 22.255], [-2.329, -3.994, 22.253]]}}], "notes_on_the_results": {"notes": ["at electron barriers under 0.02 eV the Fermi level is inside r²SCAN's own conduction band, whose electrons may hold the barrier up", "the search could add or remove atoms at the chemical potentials given, as if from a reservoir, and the interface energy includes what that gained; had the two crystals been their only source, with pure elements left over, the same cells would give 2.90 J/m², or less if those elements reacted in turn"]}, "run_times": ["structure search with the learned potential PET-MAD, 6 runs (119 to 208 atoms): 656 to 1,037 s each on 16 vCPUs (AMD EPYC).", "r²SCAN relaxation in our DFT code, 4 runs (128 to 182 atoms): 112 to 178 s each on 16 vCPUs (Intel Xeon).", "r²SCAN single point in our DFT code (174 atoms): 397 s on 16 vCPUs (AMD EPYC).", "r²SCAN single point in our DFT code, 3 runs (128 to 182 atoms): 105 to 266 s each on 16 vCPUs (AMD EPYC, Intel Xeon)."]}